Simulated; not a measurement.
{"formula": "Sr2AgO2F", "space_group": "R-3m", "property": "band gap under pressure", "method": {"name": "r²SCAN, from cells of slightly less and more volume with the shape and atoms relaxed, at 0 K", "program": "dft", "known_error": "In our tests of r²SCAN on nine mostly stiff crystals without moments, the gap's dE/d ln V was on average 1.0 eV from the measured one and its dE/dP 7 meV per GPa, though a soft crystal's error per GPa can be many times that."}, "notes": ["The remaining notes are on the crystal's structure and ground state.", "r²SCAN puts Cu's and Ag's filled d levels too high, so such a compound's gap is typically 0.8 to 1.5 eV too narrow, and can close."], "values": {"gap_slope_with_pressure_meV_per_GPa": 50.3, "gap_slope_with_log_volume_eV": -2.98, "least_direct_gap_slope_with_log_volume_eV": -3.84, "hydrostatic_bulk_modulus_GPa": 59.3}, "structure": {"cell": {"a": 3.905, "c": 26.203}, "sites": [["Ag", "3a", 0, 0, 0], ["Sr", "6c", 0, 0, 0.2283], ["O", "6c", 0, 0, 0.0778], ["F", "3b", 0, 0, 0.5]], "relaxed_in": "r²SCAN", "starting_structure": "a guess, made by putting other elements into a structure that a learned potential had relaxed, and scaling its cell"}, "ground_state": {"method": "r²SCAN", "program": "dft", "energy_above_hull_meV_per_atom": 84, "band_gap_eV": 2.97, "magnetic_order": "none"}, "notes_on_the_results": {"notes": ["With 2% less and more volume (steps of 0.02 in ln V), and the shape and atoms relaxed, the pressure changes by +1.24 and −1.14 GPa, which is a bulk modulus of 59.3 GPa. Each 1% of volume changes a by 0.24% and c by 0.52%.", "The r²SCAN gap changes by +62 meV when squeezed and by −58 meV when stretched, so dE/d ln V is −2.98 eV and dE/dP is 50.3 meV per GPa.", "The least direct gap changes by +79 meV when squeezed and by −75 meV when stretched, so its dE/d ln V is −3.84 eV and its dE/dP is 64.8 meV per GPa."]}, "run_times": {"this_property": ["r²SCAN relaxation in a fixed cell, 7 runs (6 atoms, 432 k-points): from 9 s (1 step) to 18 s (4 steps) on 4 vCPUs (AMD EPYC), summing to 86 s.", "r²SCAN single point with band energies, 3 runs (6 atoms, 100 k-points, bands at 29 k-points): 7 s each on 4 vCPUs (AMD EPYC), summing to 21 s.", "Together these used 7.1 vCPU-minutes."]}}